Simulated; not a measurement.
{"formula": "Li2PtCl6", "space_group": "Pnnm", "property": "Bader charges", "method": {"name": "r²SCAN, with Bader's analysis of the density", "program": "our DFT code", "known_error": "In our tests on over 100 crystals, our DFT code's and VASP's mean charges of an element differed by 0.01 e in the median, and by about 0.3 e at most, in perchlorates, where our DFT code's match a calculation with all the electrons."}, "notes": ["A Bader charge is not an oxidation state: in a salt it's usually smaller, and in an alloy it also counts how the atoms share the space.", "Our own script averages the atoms' charges, and gives any maximum of the density on a bond between two like atoms of a non-metal or metalloid to those atoms.", "The values leave out spin–orbit coupling.", "The remaining notes are on the crystal's structure and ground state.", "In our tests on compounds of Rh, Ir, Pd, Pt or Au with oxygen or a halogen, the gap in r²SCAN was typically 30 to 50% narrower than HSE06's, which may itself be too wide."], "caution": "The crystal's structure or ground state is in some doubt; see the notes after the results.", "values": {"mean_charges_e": {"Li": 0.91, "Pt": 1.09, "Cl": -0.49}, "mean_basin_volumes_Å3": {"Li": 3.7, "Pt": 14.3, "Cl": 28.7}}, "structure": {"cell": {"a": 5.952, "b": 6.255, "c": 10.437}, "sites": [["Li", "4e", 0, 0, 0.1757], ["Pt", "2c", 0, 0.5, 0], ["Cl", "4g", 0.2264, 0.1953, 0], ["Cl", "8h", 0.2184, 0.6645, 0.1578]], "relaxed_in": "r²SCAN", "starting_structure": "a calculated one from the Alexandria database"}, "ground_state": {"method": "r²SCAN", "program": "our DFT code", "energy_above_hull_meV_per_atom": 24, "magnetic_order": "none"}, "notes_on_the_results": {"notes": ["The remaining notes are on the crystal's structure and ground state.", "The crystal lies 24 meV per atom above another structure of this formula, one from our own calculations in space group R-3."]}, "run_times": {"this_property": ["Our DFT code, r²SCAN single point with Bader charges (18 atoms, 100 k-points): 38 s on 4 vCPUs (Intel Xeon)."]}}